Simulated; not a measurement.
{"formula": "LaN", "space_group": "F-43m", "property": "effective masses", "method": {"name": "r²SCAN without spin–orbit coupling or phonons, as the bare bands' conductivity masses, averaged over each edge's carriers at 300 K", "program": "The DFT code and BoltzTraP2 26.3.1", "known_error": "In our tests against HSE06 with spin–orbit coupling, r²SCAN's mean masses were 8% off for the electrons of 12 semiconductors and 13% off for the holes of nine, which were mostly too light."}, "notes": ["The distance to the next band is the least at one k-point, among the states within 0.1 eV of the edge.", "The remaining notes are on the crystal's structure and ground state.", "The gap in r²SCAN is typically 20 to 30% too narrow, by our tests."], "caution": "The crystal's structure or ground state is in some doubt; see the notes after the results.", "structure": {"cell": {"a": 5.605}, "sites": [["La", "4a", 0, 0, 0], ["N", "4c", 0.25, 0.25, 0.25]], "relaxed_in": "r²SCAN", "starting_structure": "a calculated one from the Open Quantum Materials Database"}, "values": {"electron_mass_mₑ": 0.42, "electron_density_of_states_mass_mₑ": 0.41, "effective_density_of_conduction_states_at_300_K_per_cm3": 6.6e+18, "conduction_bottom_at": "Γ", "distance_to_the_next_conduction_band_eV": 2.61, "hole_mass_mₑ": 1.1, "hole_density_of_states_mass_mₑ": 3.8, "effective_density_of_valence_states_at_300_K_per_cm3": 1.9e+20, "valence_top_at": "X", "distance_to_the_next_valence_band_eV": 0.0}, "ground_state": {"method": "r²SCAN", "program": "dft", "energy_above_hull_meV_per_atom": 93, "magnetic_order": "none"}, "notes_on_the_results": {"notes": ["Two bands meet at the valence top, to within 5 meV.", "The remaining notes are on the crystal's structure and ground state.", "The crystal lies 93 meV per atom above another structure of this formula, one from our own calculations in space group I4mm.", "Another structure of this formula, a measured one (COD 1537959) in space group Fm-3m, lies 81 meV per atom below the crystal."]}, "run_times": {"this_property": ["r²SCAN single point with band energies, 6 runs (2 atoms, 6×6×6 k-mesh): from 3 s (bands at 7 k-points) to 7 s (bands at 320 k-points) on 4 vCPUs (Intel Xeon), summing to 34 s.", "BoltzTraP2, band interpolation and Boltzmann transport (2 atoms, 3 bands, 341 irreducible k-points): 36 s on 4 vCPUs (Intel Xeon).", "Together these used 4.7 vCPU-minutes."]}}